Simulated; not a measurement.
{"formula": "YMg2Cu2", "space_group": "P2_1/m", "property": "optical response and colour of a metal", "method": {"name": "r²SCAN", "program": "dft", "known_error": "In our tests on 21 metals, its reflectance near 633 nm missed the measured one by 4 percentage points in the median, but by 19 to 28 in copper, TiN and AuAl₂, and in an earlier test by 38 in VN."}, "notes": ["The spectrum is that of independent particles, without local fields or spin–orbit coupling. The free electrons' damping isn't calculated, but taken as 0.1 eV. The transitions between bands are smeared by 0.1 eV, and their lifetimes, which would smooth peaks and dips, are left out.", "A reflectance is a flat surface's at normal incidence, and the colour is that of its mirror reflection in daylight. They and ε are means over polarisations. The film is free-standing and has that mean ε, and the sunlight is AM1.5G. The sphere is far smaller than the wavelength, and a value for a range is a mean over photon energy.", "r²SCAN puts the filled d bands of Cu too high, so any transitions from them begin too low, in a true metal by some tenths of an eV.", "The lowest plasmon is taken as the first energy at which ε₁ rises through zero with an ε₂ under 2, or under 5 if that zero is sharp. The strongest peak of energy loss can lie far higher. Over 8 eV ε₁ often grazes zero, so the plasmon can be many eV wide, and another zero could have counted. Its energy hasn't been tested against measurement."], "values": {"unscreened_plasma_energy_of_free_electrons_eV": 4.02, "least_unscreened_plasma_energy_over_polarisations_eV": 3.6, "polarisation_of_plasmon_and_onset": "in the direction in which the crystal conducts best", "lowest_plasmon_eV": 12.07, "interband_onset_eV": null, "reflectance_percent": {"450 nm": 55, "550 nm": 59, "633 nm": 64, "650 nm": 64}, "permittivity_at_633_nm": {"ε1": -8.9, "ε2": 17}, "interband_ε2": {"0.5 eV": 80, "0.75 eV": 43, "1 eV": 28, "1.25 eV": 22, "1.5 eV": 22, "2 eV": 16, "3 eV": 8.3, "5 eV": 5.2}, "plasmonic_quality_−ε1/ε2_at_633_nm": 0.53, "colour_CIELAB": {"L*": 82, "a*": 1, "b*": 4, "C*": 5}, "sunlight_absorbed_by_an_opaque_piece_percent": 36, "daylight_through_a_10_nm_film_percent": 30, "width_of_hyperbolic_range_eV": 0.0, "absorption_of_a_small_sphere_in_water_um2_per_um3": {"400 to 700 nm": 23, "700 to 1350 nm": 5.5}, "mean_interband_ε2_from_800_to_2500_nm": 35}, "structure": {"cell": {"a": 5.175, "b": 4.557, "c": 8.704, "beta": 106.07}, "sites": [["Y", "2e", 0.2197, 0.25, 0.2599], ["Mg", "2e", 0.2095, 0.25, 0.6364], ["Mg", "2e", 0.6438, 0.25, 0.9904], ["Cu", "2e", 0.0881, 0.25, 0.9161], ["Cu", "2e", 0.6533, 0.25, 0.5349]], "relaxed_in": "r²SCAN", "starting_structure": "a calculated one from the Alexandria database"}, "ground_state": {"method": "r²SCAN", "program": "dft", "energy_above_hull_meV_per_atom": 69, "magnetic_order": "none"}, "notes_on_the_results": {"notes": ["The free electrons' plasma energy is 4.02 eV (4.4 along b, 4.0 at 5° from a and 3.6 nearly perpendicular to the ab plane). The plasmon is given for light polarised in the direction in which the crystal conducts best. That polarisation's ε₁ first rises through zero at 3.31 eV, but with an ε₂ of 7.5 that is too damped to count as a plasmon. The lowest zero that is sharp, or has little loss, is the plasmon at 12.07 eV.", "For light polarised in the direction in which the crystal conducts best, the ε₂ of the transitions between bands is already over 1 at 0.3 eV, the lowest energy that is looked at, so no onset is given. A clear window, in which it stays under 1 just above the plasmon, is looked for only where the plasmon lies under 5 eV.", "At 633 nm, depending on the polarisation, the reflectance runs from 63 to 65%, a contrast of 2 points.", "The absorption of a small sphere of it in water has no strong, clear peak between 0.5 and 5 eV, but rises to 100 μm² per μm³ by 5 eV. The sphere's plasmon needs ε₁ near −3.5 and a small ε₂.", "From 3.32 eV to 3.56 eV, ε₁ is negative for one polarisation and positive for another, and that is the widest of several such stretches. But to count as hyperbolic it has to be larger in size than ε₂ in both, and no such range is 0.05 eV wide. Within that stretch it comes nearest at 3.44 eV, where ε is −4.4 + 6.9i at 45° from c and 0.34 + 8.2i along b."]}, "run_times": {"this_property": ["r²SCAN single point with independent-particle optics (10 atoms, 320 k-points, 137 bands, k·p interpolation between the k-points): 55 s on 16 vCPUs (Intel Xeon)."]}}